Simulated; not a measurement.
{"formula": "HgZn(SCN)4", "space_group": "I-4", "property": "spin–orbit splittings at the band edges", "method": {"name": "r²SCAN with spin–orbit coupling", "program": "dft", "known_error": "In our tests on 11 semiconductors with no atom heavier than tellurium, r²SCAN's split-off energies were typically 5% under the measured ones (in Carrier and Wei, arXiv:cond-mat/0403409), while its gaps are usually too narrow, and its spin splittings have had only one test against measurement (Sakano et al., arXiv:1205.3005)."}, "notes": ["The bands, and so the gap, were made self-consistent with spin–orbit coupling, with no atom moved.", "Coordinates of k are in the reciprocal axes of the conventional cell.", "The remaining notes are on the crystal's structure and ground state.", "The gap in r²SCAN is typically 20 to 30% too narrow, by our tests."], "structure": {"cell": {"a": 11.131, "c": 4.587}, "sites": [["Hg", "2a", 0, 0, 0], ["Zn", "2c", 0, 0.5, 0.25], ["C", "8g", 0.0743, 0.2763, 0.8867], ["N", "8g", 0.0447, 0.3617, 0.0146], ["S", "8g", 0.1185, 0.1586, 0.7016]], "relaxed_in": "r²SCAN", "starting_structure": "a measured one from the Crystallography Open Database"}, "values": {"r²SCAN_gap_without_the_coupling_eV": 2.86, "r²SCAN_gap_with_the_coupling_eV": 2.86, "valence_top_at": "near k = (0.47, 0, 0.49)", "conduction_bottom_at": "Γ", "valence_spin_splitting_meV": 0, "valence_spin_splitting_coefficient_α_eV_Å": "under 0.05", "conduction_spin_splitting_meV": 0, "conduction_spin_splitting_coefficient_α_eV_Å": "under 0.05"}, "ground_state": {"method": "r²SCAN", "program": "dft", "energy_above_hull_meV_per_atom": 274, "magnetic_order": "none"}, "notes_on_the_results": {"notes": ["Without the coupling, neither edge is a threefold level that lies clear of the other bands, so no split-off energy is given.", "Spins at the valence edge: the band's two branches lie within 1 meV of each other. Near the zone-boundary point k = (0.5, 0, 0.5) they have no splitting that is linear in k, or one with a coefficient under 0.05 eV Å. The fit gives about 0.026, which is too small to be resolved here.", "Spins at the conduction edge: the band's two branches lie within 1 meV of each other. Near Γ they have no splitting that is linear in k, or one with a coefficient under 0.05 eV Å. The fit gives about 0.006, which is too small to be resolved here."]}, "run_times": {"this_property": ["r²SCAN+SOC single point with band energies (14 atoms, 45 k-points, with a search for the band edges over many further k-points): 25 s on 16 vCPUs (AMD EPYC)."]}}